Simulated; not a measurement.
{"formula": "YbCuW2O8", "space_group": "P2/c", "property": "magnetic moments under pressure", "method": {"name": "r²SCAN, from cells of slightly less and more volume with the shape and atoms relaxed, at 0 K", "program": "dft", "known_error": "In our tests of r²SCAN on three strongly magnetic metals, the net moment's fall with pressure was within 12% of the measured one in two of them, but three times too small in YFe₂, and in 29 crystals whose d ln m/d ln V was 1 or more, another meta-GGA found no magnetic order in half, and typically differed by a factor of two in the rest."}, "notes": ["The values leave out spin–orbit coupling.", "The remaining notes are on the crystal's structure and ground state.", "r²SCAN binds trivalent Yb too weakly, by about 0.6 eV for each Yb atom beyond its usual error, and divalent YbCl₂ by 0.4, in our tests against measurement. It also puts Yb's filled 4f levels too high, which narrows the gap of a compound of divalent Yb or closes it.", "r²SCAN can give a metal moments that are too large, or that the real one lacks, and can choose the wrong order."], "caution": "Some of these results are doubtful; see the notes after them.", "values": {"log_moment_slope_with_log_volume": -0.44, "hydrostatic_bulk_modulus_GPa": 102}, "structure": {"cell": {"a": 4.956, "b": 5.938, "c": 10.873, "beta": 114.53}, "sites": [["Yb", "2e", 0, 0.1738, 0.25], ["Cu", "2f", 0.5, 0.7785, 0.25], ["W", "4g", 0.2391, 0.3246, 0.9868], ["O", "4g", 0.1567, 0.4103, 0.61], ["O", "4g", 0.2169, 0.1326, 0.1084], ["O", "4g", 0.2767, 0.1421, 0.8623], ["O", "4g", 0.345, 0.3898, 0.4033]], "relaxed_in": "r²SCAN", "starting_structure": "a measured one from the Crystallography Open Database"}, "ground_state": {"method": "r²SCAN", "program": "dft", "energy_above_hull_meV_per_atom": 0, "magnetic_order": "ferromagnetic", "kind_of_order_is_decided_in_this_method": false}, "notes_on_the_results": {"notes": ["With 2% less and more volume (steps of 0.02 in ln V), and the shape and atoms relaxed, in the same magnetic order, the pressure changes by +2.16 and −1.91 GPa, which is a bulk modulus of 102 GPa. Each 1% of volume changes a by 0.09%, b by 0.68% and c by 0.25%, and the angles too.", "The integral of the spin density's size, which is 0.09 μB per atom, changes by +0.92% when squeezed and by −0.82% when stretched, so d ln m/d ln V is −0.44. The net moment doesn't change.", "Its elastic constants didn't settle whether the structure is mechanically stable, and these results are for it with its symmetry kept.", "The remaining notes are on the crystal's structure and ground state.", "The magnetic order is undecided, since the lowest states are too close to rank with confidence.", "The ground state's Fermi level lies about 0.2 eV below a gap of about 1.3 eV, with 2 holes between them for every 24 atoms.", "With an open 4f shell on Yb, the crystal may really have a gap: in our tests r²SCAN left none in NaYbS₂, to which HSE06 gave 2.2 eV."]}, "run_times": {"this_property": ["r²SCAN relaxation in a fixed cell, 7 runs (24 atoms, 300 k-points, spin-polarised): from 6.9 min (4 steps) to 23 min (10 steps) on 16 vCPUs (AMD EPYC), summing to 1.8 h."]}}